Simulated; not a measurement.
{"formula": "ZrFeP", "space_group": "P4/nmm", "property": "orbital make-up of the electronic states", "method": {"name": "r²SCAN, with Löwdin's projections of the states", "program": "our DFT code", "known_error": "In our tests on 61 crystals, our DFT code and VASP agreed within 0.05 eV on a centre and 1 point on a share nine times in ten, but another choice of orbitals often changes a share by 10 to 60% of itself, and typically moves a centre by 0.1 eV, or by 0.3 for an early metal's d and 0.7 for a metal's p."}, "notes": ["Our DFT code projects the states on free atoms' orbitals, made orthogonal by Löwdin's method, and our own script averages over energy, so counts and shares are approximate.", "A shell's centre is the mean energy of the middle 80% of its filled states, over all its element's atoms, and its marks are the means around their 10% and 90% points. Its count includes its share of the bonds, so a formally empty shell has one too.", "Energies are from the Fermi level, and states are counted down to −12 eV, or −17 for Zr 4d and P 3p. A shell may have gaps between its marks, so its centre is a mean and needn't be a level. Weight in a distant band can pull a mark far out, and the centre too.", "Densities of states are of both spins, and are converged to about 5%, except beside narrow peaks and in dips. Those at the Fermi level are averaged over about 0.1 eV, so beside a steep edge they take in its tail.", "The rest of the states lies in shells that aren't named, such as most elements' outer s, or in no orbital, as between the atoms. Most metals' empty p shells aren't projected on, so their neighbours' counts and shares take in part of that weight.", "The remaining notes are on the crystal's structure and ground state.", "r²SCAN puts the magnetic metals Cr, Fe and Co too low in energy beside many of their compounds, so one that has been made can seem unstable, most of all where that element is among its competing phases.", "In square sheets of Fe in tetrahedra, r²SCAN gives moments that are too large, and often a gap. Real crystals with such sheets are mostly metals, with smaller moments or, as in FeSe and LiFeAs, no magnetic order.", "r²SCAN can give a metal moments that are too large, or that the real one lacks, and can choose the wrong order."], "structure": {"origin_choice": 2, "cell": {"a": 3.622, "c": 6.759}, "sites": [["Zr", "2c", 0.25, 0.25, 0.3532], ["Fe", "2a", 0.75, 0.25, 0], ["P", "2c", 0.25, 0.25, 0.7614]], "relaxed_in": "r²SCAN", "starting_structure": "a calculated one from the Alexandria database"}, "values": {"filled_shells": {"Zr 4d": {"electrons_per_atom": 3.3, "centre_eV": -2.83, "lower_mark_eV": -7.6, "upper_mark_eV": -0.6}, "Fe 3d": {"electrons_per_atom": 6.8, "centre_eV": -3.02, "lower_mark_eV": -5.3, "upper_mark_eV": -1.0}, "P 3p": {"electrons_per_atom": 3.8, "centre_eV": -4.95, "lower_mark_eV": -6.7, "upper_mark_eV": -2.3}}, "states_at_the_fermi_level_per_eV_per_atom": 0.27, "mean_states_per_eV_per_atom_in_ranges_from_the_fermi_level": {"−1.5 to 0 eV": 0.54, "−0.3 to 0 eV": 0.32, "0 to 0.3 eV": 0.3, "0 to 1.5 eV": 0.67}, "shares_at_the_fermi_level_percent": {"Zr 4d": 45, "Fe 3d": 39, "P 3p": 7, "the rest": 9}, "states_at_the_fermi_level_per_eV_per_atom_of_its_element": {"Zr 4d": 0.37, "Fe 3d": 0.32, "P 3p": 0.06}}, "ground_state": {"method": "r²SCAN", "program": "our DFT code", "energy_above_hull_meV_per_atom": 8, "magnetic_order": "antiferromagnetic"}, "notes_on_the_results": {"notes": ["Within 1.5 eV of the Fermi level the density of states, per eV and atom and averaged over about 0.1 eV, is highest (1.06) at +0.80 eV. Within 1.5 eV of the Fermi level it is lowest (0.27) at −0.05 eV."]}, "run_times": {"this_property": ["Our DFT code, r²SCAN single point with density of states (12 atoms, 300 k-points, 1,620-point k-mesh for the density of states, spin-polarised): 56 s on 16 vCPUs (Intel Xeon)."]}}